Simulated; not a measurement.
{"formula": "AlSe", "space_group": "P6_3mc", "property": "large polarons", "method": {"name": "r²SCAN+rVV10, by Fröhlich's model and Feynman's solution of it, from the band masses, the Born charges and the vibrations at Γ, with the response to a field in r²SCAN", "program": "dft", "known_error": "In our tests on six simple semiconductors and halides, the electrons' coupling lay within 20% of the value that follows from measurements in five (listed by Devreese, arXiv:cond-mat/0004497) and was half of it in CuCl (whose measured phonon we took from memory), and holes, edges of d or f bands and compounds of Pb, Bi or Po weren't tested."}, "notes": ["Spin–orbit coupling is left out. Where an edge is made of the levels of Se, other than s levels, it can change that carrier's mass severalfold, and the other values change with the mass.", "Masses are in electron masses, at the polar phonons' energy from each band edge, and α is the Fröhlich coupling. The model leaves out short-range forces, which can trap a carrier whatever its α.", "The remaining notes are on the crystal's structure and ground state.", "The gap in r²SCAN+rVV10 is typically 20 to 30% too narrow, by our tests."], "caution": "Some of these results are doubtful; see the notes after them.", "values": {"electron_frohlich_coupling": 0.5, "electron_polaron_binding_meV": 21, "electron_polaron_mass_m_e": 0.6, "hole_frohlich_coupling": 0.699, "hole_polaron_binding_meV": 30, "hole_polaron_mass_m_e": 0.58, "mean_longitudinal_polar_phonon_meV": 42}, "structure": {"cell": {"a": 3.746, "c": 32.928}, "sites": [["Al", "2a", 0, 0, 0], ["Al", "2a", 0, 0, 0.0783], ["Al", "2b", "1/3", "2/3", 0.2503], ["Al", "2b", "1/3", "2/3", 0.3286], ["Se", "2a", 0, 0, 0.2155], ["Se", "2a", 0, 0, 0.3634], ["Se", "2b", "1/3", "2/3", 0.1131], ["Se", "2b", "1/3", "2/3", 0.9652]], "relaxed_in": "r²SCAN+rVV10", "starting_structure": "a guess, made by putting other elements into another crystal's structure, and relaxing or resizing it with learned potentials"}, "ground_state": {"method": "r²SCAN+rVV10", "program": "dft", "energy_above_hull_meV_per_atom": 11, "magnetic_order": "none"}, "notes_on_the_results": {"notes": ["ε∞ is 5.92 and ε₀ is 7.65, and 1/ε∞ − 1/ε₀, as a mean over directions, is 0.0366. The longitudinal polar modes that screen most lie at about 42 meV.", "Electrons, at M: the conductivity mass is 0.54, and α uses ⟨√m⟩² = 0.59. Summed over the polar modes, α is 0.50, and with a mean phonon of 42 meV the length √(ħ/2mω) is 12.3 Å. The polaron is bound by 21.3 meV, and its mass is 0.60. With the band's anisotropy, the coupling adds to the polaron's mass, to first order, as α = 0.60 would in a round band. By direction and band, the masses run from about 0.28 to 1.4 or more, so one mass stands for them only roughly. Another valley at K, 0.13 eV further from the gap, is left out.", "Holes, at Γ: the conductivity mass is 0.48, and α uses ⟨√m⟩² = 1.0. Summed over the polar modes, α is 0.70, and with a mean phonon of 43 meV the length √(ħ/2mω) is 9.4 Å. The polaron is bound by 30.2 meV, and its mass is 0.58. With the band's anisotropy, the coupling adds to the polaron's mass, to first order, as α = 1.15 would in a round band. By direction and band, the masses run from about 0.16 to 5.0 or more, so one mass stands for them only roughly.", "Each band within 0.12 eV of an edge is calculated out to 0.4 Å⁻¹ from it, and interpolated smoothly between the calculated directions. The conductivity mass is from the carriers' mean squared speed in those bands, by Boltzmann's weights. Their kT is set to two fifths of the phonons' energy, so that a parabolic band's current would be carried at that energy.", "For the coupling and the range of masses, a band is taken as a parabola in each direction, which understates α and the polaron's mass where it flattens further out. Where it doesn't reach the phonons' energy, the parabola is fitted where it comes nearest to that, and is rough. In the coupling, a split-off band counts by its Boltzmann factor at 300 K, or is left out if it's over 0.04 eV away and flat in some direction. A polaron's mass is the conductivity mass times the factor that Feynman's whole solution gives for the ellipsoid that best fits its band.", "The lowest vibration at Γ, at 14 cm⁻¹, is too near zero to tell whether the crystal would distort.", "With so narrow a calculated gap, ε∞ and a light band's mass can be far off, and the polarons' values with them.", "The remaining notes are on the crystal's structure and ground state.", "The crystal's relaxation moved far from the starting structure."]}, "run_times": {"this_property": ["r²SCAN+rVV10 finite-difference Γ-point phonons with their ground state (16 atoms, 49 k-points): 98 s on 16 vCPUs (Intel Xeon).", "r²SCAN DFPT permittivity and Born charges with their ground state (16 atoms, 49 k-points, further k-points of its own for the field's response): 58 s on 16 vCPUs (Intel Xeon).", "r²SCAN+rVV10 single point with band energies, 3 runs (16 atoms, 36 k-points): from 12 s (bands at 20 k-points) to 17 s (bands at 49 k-points) on 16 vCPUs (Intel Xeon), summing to 44 s.", "r²SCAN+rVV10 single point with band energies, 2 runs (16 atoms, 36 k-points): 22 s (bands at 8 k-points) and 32 s (bands at 18 k-points) on 4 vCPUs (Intel Xeon).", "Together these used 57 vCPU-minutes."]}}